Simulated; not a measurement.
{"formula": "LaRuIr2Ga4", "space_group": "R-3m", "property": "Bader charges", "method": {"name": "r²SCAN, with Bader's analysis of the density", "program": "our DFT code", "known_error": "In our tests on over 100 crystals, our DFT code's and VASP's mean charges of an element differed by 0.01 e in the median, and by about 0.3 e at most, in perchlorates, where our DFT code's match a calculation with all the electrons."}, "notes": ["Sites are numbered by element in the order of the structure's list, and are given only where an element's atoms differ by 0.05 e or more.", "A Bader charge is not an oxidation state: in a salt it's usually smaller, and in an alloy it also counts how the atoms share the space.", "Our own script averages the atoms' charges, and gives any maximum of the density on a bond between two like atoms of a non-metal or metalloid to those atoms.", "Electrons between the atoms, as in an electride, count as an atom's unless the density has a maximum there.", "The values leave out spin–orbit coupling."], "structure": {"cell": {"a": 4.234, "c": 26.716}, "sites": [["La", "3a", 0, 0, 0], ["Ru", "3b", 0, 0, 0.5], ["Ir", "6c", 0, 0, 0.2345], ["Ga", "6c", 0, 0, 0.1337], ["Ga", "6c", 0, 0, 0.406]], "relaxed_in": "r²SCAN", "starting_structure": "a calculated one from the Alexandria database"}, "values": {"mean_charges_e": {"La": 1.54, "Ru": -0.45, "Ir": -1.31, "Ga": 0.38}, "charges_of_unlike_sites_e": {"Ga1": 0.65, "Ga2": 0.1}, "mean_basin_volumes_Å3": {"La": 22.7, "Ru": 15.6, "Ir": 22.7, "Ga": 13.6}}, "ground_state": {"method": "r²SCAN", "program": "our DFT code", "energy_above_hull_meV_per_atom": 77, "magnetic_order": "none"}, "run_times": {"this_property": ["Our DFT code, r²SCAN single point with Bader charges (8 atoms, 722 k-points): 26 s on 4 vCPUs (AMD EPYC)."]}}